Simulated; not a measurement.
{"material": "amorphous SiO₂/largely crystalline HfO₂ with an oxide layer of 75% Al and 25% Li", "family": "dipole layers between amorphous silica and largely crystalline hafnia", "design": {"dopant": "Al", "codopant": "Li", "share": 25}, "added_cations_1e14_per_cm2": {"Al": 5.44, "Li": 1.81}, "method": "Learned potentials made this structure. NEP89 quenched the two films, and PET-MAD relaxed them, and then, with every mass set to 25 u, melted the middle of the stack at 5000 K, held it at 3200 K for 4.5 ps, cooled it to 1400 K in 9 ps and then to 100 K, and relaxed it. r²SCAN at 500 eV (PAW, Γ point, dipole correction) then relaxed it for up to 12 steps, towards 0.12 eV/Å. Atoms tagged 0 stayed where the potentials put them, and those tagged 2 moved as one body. The undoped stacks' and crystalline oxides' values were calculated beforehand in the DFT code, with the same PAW files. A threshold shift is the vacuum step of a blank, which is the same stack with a layer of HfO₂, less this stack's.", "check_against_measurements": "This method missed its check: for six elements, differences between mean shifts were 0.32 V off, where 0.25 was allowed and predicting no change gives 0.44. That supports a large change's direction, and not its size. The other quantities are unchecked. Measured with Al alone, in other stacks: +40 mV for each 10¹⁴/cm² (Suarez-Segovia et al., IEEE Electron Device Letters), and +0.12 V for 0.56 nm of its oxide (Zheng et al., IEEE Transactions on Electron Devices, 2022). No measured shift was compared for Li.", "limits": "There is no silicon channel, gate metal or fixed charge, and the layer was put at the interface by hand. The potentials have no explicit long-range electrostatics. PET-MAD's energies favour large dipoles more than r²SCAN's do, so it probably exaggerates differences between layers. The slab's free faces can set its gap. The melt's height is fixed by an assumed volume for each oxide, which the added thickness mostly repeats.", "note": "This is one small glass. Its step scatters from glass to glass by 0.6 to 1.2 V, depending on the layer, so only the mean of many is a prediction. A state's shares are as the DFT code divides it among the atoms, and another division would give other shares.", "zero_of_the_shifts": "The blank only adds HfO₂ to HfO₂, which should shift nothing, yet its vacuum step lies 0.26 ± 0.05 V from that of the stack with no layer, for an unknown cause. So the zero of these shifts is unsure by about that much, and those from the blank were mostly more negative than the measured ones.", "threshold_shift_of_all_cells_V": {"mean": -0.305, "standard_error": 0.081, "cells": 128, "mean_from_the_stack_with_no_layer": -0.041}, "r2SCAN": {"vacuum_step_hafnia_less_silica_eV": 0.548, "slab_gap_eV": 3.5, "highest_filled_state_shares": {"O": 0.95, "Si": 0.0, "Hf": 0.05, "Al": 0.0, "Li": 0.0}, "lowest_empty_state_shares": {"O": 0.7, "Si": 0.26, "Hf": 0.0, "Al": 0.01, "Li": 0.03}, "threshold_shift_V": -2.243, "largest_force_left_eV_per_angstrom": 0.114, "dopants": {"Al": {"effective_coordination_number": 4.2, "oxygen_bond_angstrom": 1.792, "share_of_its_oxygens_on_Si": 0.58, "share_of_its_oxygens_on_Hf": 0.42}, "Li": {"effective_coordination_number": 3.29, "oxygen_bond_angstrom": 1.987, "share_of_its_oxygens_on_Si": 1.0, "share_of_its_oxygens_on_Hf": 0.29}}, "Si_O_Si_bridges": 40, "oxygens_on_one_Si": 16, "O_O_bonds": 0}, "structure_from_the_learned_potentials": {"cell_angstrom": [10.5, 10.5, 28.0], "elements": "O O O O O Si Si O O O O O O O Si O O Si O O O Si Si Si Si O O Si O O O Si O Si O O O O O O O Si O O O Si O Si O O Si Si O O Si O Si O O Si Si O O O Si O Si O O Si O Si O O O O Hf Hf O Hf Hf O O O O O O O O Hf O O Hf Hf O Hf O Hf Hf O O O Hf O Hf Hf O Hf O Hf O O O O Hf O Hf Hf O Hf O Hf O Hf O O O O O O O O O O O O O O O Hf Hf Hf O O Al O O O Al O O Li O Al Al O O Li O O Al Al", "tags": "000100001100000111100001011101001111100100100110101111101101001110011110211212212211111222212122211111211222112122121222111211122212112221212112111111111111111111", "positions_angstrom": [[8.595, 2.858, 5.109], [7.49, 2.323, 7.419], [4.572, 2.184, 7.703], [4.344, 7.348, 11.395], [8.938, 7.068, 8.36], [7.246, 3.088, 6.01], [4.482, 1.883, 6.114], [7.182, 4.684, 6.292], [7.199, 3.492, 11.662], [3.127, 1.393, 9.424], [0.291, 10.341, 7.773], [3.583, 8.041, 5.657], [9.866, 8.601, 6.067], [5.073, 6.066, 6.221], [10.054, 2.414, 5.711], [8.235, 5.614, 10.568], [2.492, 5.682, 12.183], [4.056, 2.702, 9.125], [5.027, 4.934, 11.571], [5.875, 2.416, 5.43], [7.478, 7.368, 6.259], [3.532, 6.531, 6.261], [8.811, 2.454, 8.341], [4.52, 8.976, 11.725], [6.568, 6.095, 6.796], [8.701, 3.68, 9.313], [1.799, 9.956, 10.023], [8.395, 4.373, 15.651], [2.935, 6.519, 7.782], [3.579, 4.336, 9.354], [10.207, 0.818, 5.373], [3.209, 9.513, 6.245], [4.492, 6.148, 13.868], [0.728, 9.342, 11.013], [7.471, 8.014, 16.794], [4.543, 5.281, 16.911], [8.994, 1.14, 9.258], [2.65, 5.409, 5.447], [6.499, 6.269, 8.417], [5.35, 2.759, 10.078], [4.184, 0.282, 5.869], [2.167, 3.931, 5.988], [1.305, 5.729, 9.847], [8.343, 9.506, 7.886], [10.048, 2.59, 7.321], [7.806, 6.719, 9.478], [2.002, 4.32, 16.856], [9.527, 10.202, 8.783], [9.682, 3.391, 11.77], [0.786, 3.398, 5.285], [4.066, 6.036, 12.319], [8.897, 8.132, 15.988], [9.881, 9.357, 10.109], [4.38, 9.671, 10.238], [1.173, 6.278, 11.434], [2.064, 4.099, 7.623], [3.174, 10.23, 9.294], [3.418, 9.481, 12.778], [1.741, 9.798, 5.649], [8.52, 4.021, 10.872], [8.673, 8.107, 7.091], [3.147, 9.31, 7.847], [1.271, 7.873, 11.338], [6.042, 9.093, 12.307], [7.452, 8.285, 12.065], [3.262, 2.797, 5.584], [2.335, 5.307, 8.693], [7.362, 7.948, 10.424], [8.777, 9.048, 12.556], [5.603, 3.382, 11.544], [7.477, 6.852, 12.878], [0.245, 10.005, 6.183], [3.912, 2.734, 22.824], [1.96, 1.095, 17.067], [2.762, 2.696, 19.042], [1.47, 2.734, 22.885], [9.042, 1.064, 18.799], [2.619, 4.483, 22.459], [9.119, 7.983, 20.87], [0.712, 9.946, 17.123], [0.031, 6.232, 21.36], [9.16, 9.738, 22.821], [5.009, 8.039, 17.295], [4.956, 6.25, 19.237], [1.911, 6.758, 15.729], [4.827, 9.677, 19.28], [0.694, 10.209, 12.409], [9.159, 2.737, 22.823], [6.718, 2.735, 22.878], [2.618, 0.983, 22.458], [6.399, 0.986, 21.06], [5.269, 3.358, 18.68], [7.865, 4.485, 22.452], [3.598, 4.451, 18.709], [1.47, 9.731, 22.883], [0.033, 2.735, 21.355], [9.122, 0.991, 20.867], [1.746, 2.597, 15.715], [3.266, 0.819, 18.733], [2.828, 1.269, 14.341], [7.835, 2.7, 18.305], [2.896, 3.775, 14.414], [2.618, 7.982, 22.46], [2.406, 9.391, 18.212], [3.287, 5.455, 15.416], [5.281, 6.235, 21.35], [6.395, 4.486, 21.061], [7.866, 7.984, 22.453], [6.933, 0.609, 16.308], [6.133, 2.448, 17.06], [3.871, 0.986, 20.873], [8.837, 9.575, 15.218], [6.719, 6.236, 22.876], [3.912, 9.738, 22.83], [6.25, 6.342, 17.488], [3.87, 7.989, 20.874], [3.673, 7.911, 18.817], [7.868, 0.986, 22.45], [1.147, 0.984, 21.069], [0.034, 9.733, 21.354], [10.404, 5.858, 19.088], [9.001, 4.366, 18.826], [7.063, 5.278, 15.888], [5.281, 2.735, 21.352], [9.745, 0.901, 16.845], [5.082, 2.846, 15.484], [10.224, 2.733, 19.29], [1.145, 4.486, 21.073], [1.472, 6.232, 22.891], [3.914, 6.235, 22.827], [0.003, 10.132, 19.027], [6.72, 9.736, 22.878], [0.865, 9.908, 14.858], [2.407, 6.355, 18.488], [9.116, 4.491, 20.868], [3.868, 4.489, 20.87], [9.16, 6.234, 22.832], [7.547, 5.684, 18.708], [1.147, 7.979, 21.072], [6.192, 9.75, 17.629], [5.28, 9.736, 21.355], [0.754, 6.12, 17.282], [7.573, 10.192, 18.853], [6.397, 7.986, 21.062], [9.065, 6.217, 13.395], [9.253, 6.982, 14.931], [9.576, 4.761, 16.748], [4.844, 0.918, 17.552], [9.515, 2.88, 13.435], [9.029, 1.175, 13.826], [8.775, 4.525, 14.037], [6.367, 6.04, 14.19], [10.361, 5.993, 12.273], [8.488, 0.999, 15.562], [2.128, 10.294, 13.655], [0.239, 2.89, 14.653], [10.222, 8.046, 17.001], [5.027, 5.789, 9.756], [4.927, 2.479, 12.636], [7.971, 2.81, 15.717], [4.109, 2.48, 14.124], [9.791, 10.01, 13.689]]}, "structure_after_r2SCAN": {"cell_angstrom": [10.5, 10.5, 28.0], "elements": "O O O O O Si Si O O O O O O O Si O O Si O O O Si Si Si Si O O Si O O O Si O Si O O O O O O O Si O O O Si O Si O O Si Si O O Si O Si O O Si Si O O O Si O Si O O Si O Si O O O O Hf Hf O Hf Hf O O O O O O O O Hf O O Hf Hf O Hf O Hf Hf O O O Hf O Hf Hf O Hf O Hf O O O O Hf O Hf Hf O Hf O Hf O Hf O O O O O O O O O O O O O O O Hf Hf Hf O O Al O O O Al O O Li O Al Al O O Li O O Al Al", "tags": "000100001100000111100001011101001111100100100110101111101101001110011110211212212211111222212122211111211222112122121222111211122212112221212112111111111111111111", "positions_angstrom": [[8.595, 2.858, 5.109], [7.49, 2.323, 7.419], [4.572, 2.184, 7.703], [4.349, 7.351, 11.337], [8.938, 7.068, 8.36], [7.246, 3.088, 6.01], [4.482, 1.883, 6.114], [7.182, 4.684, 6.292], [7.203, 3.48, 11.64], [3.131, 1.405, 9.428], [0.291, 10.341, 7.773], [3.583, 8.041, 5.657], [9.866, 8.601, 6.067], [5.073, 6.066, 6.221], [10.054, 2.414, 5.711], [8.22, 5.613, 10.552], [2.494, 5.681, 12.109], [4.061, 2.711, 9.125], [5.038, 4.94, 11.541], [5.875, 2.416, 5.43], [7.478, 7.368, 6.259], [3.532, 6.531, 6.261], [8.811, 2.454, 8.341], [4.509, 8.977, 11.698], [6.568, 6.095, 6.796], [8.684, 3.699, 9.281], [1.795, 9.951, 9.983], [8.306, 4.368, 15.535], [2.935, 6.519, 7.782], [3.574, 4.343, 9.352], [10.207, 0.818, 5.373], [3.209, 9.513, 6.245], [4.457, 6.186, 13.816], [0.731, 9.337, 10.979], [7.37, 8.019, 16.665], [4.442, 5.305, 16.786], [8.999, 1.141, 9.254], [2.65, 5.409, 5.447], [6.499, 6.269, 8.417], [5.387, 2.794, 10.02], [4.184, 0.282, 5.869], [2.167, 3.931, 5.988], [1.276, 5.724, 9.813], [8.343, 9.506, 7.886], [10.048, 2.59, 7.321], [7.799, 6.722, 9.472], [1.909, 4.344, 16.717], [9.527, 10.202, 8.783], [9.69, 3.37, 11.706], [0.786, 3.398, 5.285], [4.063, 6.044, 12.272], [8.806, 8.145, 15.896], [9.885, 9.329, 10.076], [4.39, 9.689, 10.219], [1.158, 6.277, 11.4], [2.064, 4.099, 7.623], [3.18, 10.241, 9.29], [3.386, 9.461, 12.734], [1.741, 9.798, 5.649], [8.517, 4.02, 10.848], [8.673, 8.107, 7.091], [3.147, 9.31, 7.847], [1.273, 7.871, 11.306], [6.028, 9.11, 12.277], [7.428, 8.288, 12.027], [3.262, 2.797, 5.584], [2.335, 5.307, 8.693], [7.341, 7.959, 10.386], [8.775, 9.022, 12.483], [5.607, 3.384, 11.509], [7.432, 6.852, 12.815], [0.245, 10.005, 6.183], [3.779, 2.768, 22.692], [1.861, 1.104, 16.944], [2.644, 2.721, 18.877], [1.337, 2.767, 22.753], [8.918, 1.108, 18.676], [2.487, 4.517, 22.327], [8.987, 8.017, 20.738], [0.598, 9.972, 17.05], [-0.102, 6.266, 21.228], [9.028, 9.772, 22.689], [4.888, 8.062, 17.155], [4.841, 6.286, 19.104], [1.796, 6.764, 15.566], [4.712, 9.71, 19.136], [0.675, 10.23, 12.341], [9.027, 2.771, 22.691], [6.586, 2.769, 22.746], [2.486, 1.017, 22.326], [6.266, 1.019, 20.928], [5.148, 3.379, 18.547], [7.733, 4.518, 22.32], [3.48, 4.478, 18.592], [1.337, 9.765, 22.751], [-0.1, 2.768, 21.222], [8.989, 1.025, 20.735], [1.681, 2.611, 15.621], [3.166, 0.844, 18.612], [2.773, 1.27, 14.244], [7.724, 2.739, 18.14], [2.801, 3.787, 14.268], [2.486, 8.015, 22.328], [2.287, 9.419, 18.11], [3.178, 5.461, 15.306], [5.148, 6.269, 21.218], [6.262, 4.519, 20.929], [7.733, 8.018, 22.32], [6.795, 0.619, 16.13], [6.021, 2.468, 16.932], [3.739, 1.019, 20.741], [8.762, 9.58, 15.116], [6.586, 6.269, 22.744], [3.779, 9.771, 22.698], [6.133, 6.361, 17.37], [3.738, 8.023, 20.741], [3.56, 7.939, 18.689], [7.736, 1.019, 22.318], [1.015, 1.018, 20.937], [-0.098, 9.766, 21.222], [10.295, 5.885, 18.939], [8.896, 4.397, 18.704], [6.978, 5.272, 15.776], [5.149, 2.768, 21.219], [9.625, 0.917, 16.725], [4.98, 2.917, 15.362], [10.104, 2.763, 19.154], [1.013, 4.519, 20.941], [1.339, 6.266, 22.759], [3.782, 6.269, 22.695], [-0.122, 10.169, 18.911], [6.587, 9.77, 22.746], [0.8, 9.89, 14.762], [2.303, 6.387, 18.323], [8.984, 4.525, 20.736], [3.735, 4.523, 20.738], [9.028, 6.268, 22.7], [7.42, 5.682, 18.577], [1.014, 8.013, 20.94], [6.064, 9.777, 17.48], [5.148, 9.77, 21.223], [0.641, 6.14, 17.147], [7.44, 10.246, 18.688], [6.264, 8.02, 20.929], [9.028, 6.22, 13.331], [9.196, 6.986, 14.856], [9.484, 4.754, 16.62], [4.731, 0.952, 17.41], [9.443, 2.868, 13.373], [8.963, 1.16, 13.714], [8.725, 4.533, 13.93], [6.32, 6.078, 14.143], [10.338, 5.988, 12.218], [8.375, 0.991, 15.443], [2.086, 10.286, 13.602], [0.166, 2.879, 14.577], [10.12, 8.072, 16.912], [5.033, 5.809, 9.752], [4.876, 2.462, 12.543], [7.882, 2.805, 15.55], [4.022, 2.5, 14.016], [9.757, 10.012, 13.623]]}, "run_times": ["melt and quench of 2 cells with the learned potential PET-MAD, 64 runs (162 atoms): 2,732 to 5,122 s each on 4 vCPUs (AMD EPYC, Intel Xeon).", "r²SCAN relaxation, 128 runs (162 atoms): 128 to 1,038 s each on 16 vCPUs (AMD EPYC, Intel Xeon).", "HSE06 single point, 4 runs (162 atoms): 562 to 957 s each on 16 vCPUs (AMD EPYC, Intel Xeon)."]}